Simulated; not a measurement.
{"material": "amorphous Zn₅₀Ge₂₆Si₂₄ oxide", "nominal_atomic_percent": {"Ge": 10.4, "O": 60.0, "Si": 9.6, "Zn": 20.0}, "how_its_cells_were_made": "The learned potential PET-MAD-S 1.6 cooled 6 melts of about 100 atoms (starting temperature 3600 to 4100 K) at 80 to 89 K/ps, with its pressure corrected to DFT's, to 45% of their starting temperature, and then to 300 K in a few ps. VASP, in r²SCAN+rVV10 without spin, then relaxed each glass's atoms and volume at 0 K. Springs kept the hot anions from pairing. So fast a quench leaves more disorder than a real glass has, and the composition may really crystallise or unmix.", "cell": "Number 3 of 6. One cell's values scatter about the glass's.", "atoms_in_the_cell": {"Ge": 10, "O": 60, "Si": 10, "Zn": 20}, "structure": {"method": "A learned potential's quench, last relaxed in r²SCAN+rVV10 by our DFT code.", "cubic_cell_side_angstrom": 10.608, "positions_angstrom": {"Ge": [[3.29, 2.16, 2.75], [5.78, 6.79, 8.43], [9.63, 3.2, 10.08], [9.85, 3.96, 7.18], [7.64, 9.83, 0.9], [5.92, 2.41, 4.8], [7.36, 5.04, 3.05], [7.16, 10.13, 5.67], [0.21, 0.5, 9.09], [7.75, 10.31, 8.38]], "O": [[4.7, 1.91, 7.63], [7.97, 3.62, 0.07], [0.99, 8.99, 6.28], [3.06, 8.35, 0.68], [0.81, 1.08, 7.57], [10.03, 1.94, 2.62], [6.97, 2.2, 6.25], [1.21, 10.42, 2.1], [1.76, 1.8, 3.7], [10.33, 7.48, 4.52], [4.22, 5.98, 4.51], [2.6, 7.41, 3.13], [0.64, 4.53, 8.09], [9.12, 9.4, 1.72], [8.56, 10.58, 6.68], [3.27, 7.98, 5.69], [3.24, 5.2, 8.05], [10.41, 1.66, 10.4], [8.31, 6.68, 2.53], [4.38, 0.07, 10.2], [5.37, 6.25, 6.83], [3.05, 9.56, 7.81], [7.1, 9.47, 9.85], [2.3, 3.49, 5.95], [2.8, 5.68, 1.03], [7.18, 0.87, 1.3], [4.96, 8.49, 3.77], [1.27, 6.29, 6.33], [6.51, 8.51, 1.42], [3.64, 3.87, 2.94], [8.85, 4.21, 2.79], [6.39, 0.54, 4.46], [8.98, 6.63, 9.69], [6.84, 5.81, 4.6], [1.29, 10.02, 9.99], [4.67, 7.83, 9.19], [9.22, 2.88, 8.4], [5.24, 3.92, 5.69], [6.68, 3.17, 3.41], [7.31, 7.5, 7.96], [2.47, 2.35, 1.13], [6.33, 5.72, 9.83], [8.7, 5.3, 7.25], [1.43, 6.88, 8.92], [9.75, 7.62, 7.22], [0.7, 7.29, 1.32], [0.03, 4.4, 0.24], [9.92, 3.02, 5.73], [5.37, 3.34, 0.22], [7.74, 8.83, 4.68], [9.37, 10.11, 9.1], [6.19, 5.53, 1.84], [3.02, 10.5, 5.34], [7.03, 1.28, 8.79], [6.42, 3.74, 8.39], [4.17, 0.71, 2.17], [4.27, 1.87, 4.43], [10.41, 0.1, 4.38], [6.25, 9.89, 7.21], [0.94, 4.81, 3.21]], "Si": [[5.49, 5.48, 5.45], [6.54, 4.06, 9.97], [0.26, 7.56, 6.04], [6.3, 2.27, 7.72], [8.72, 6.72, 8.07], [0.52, 0.85, 3.11], [3.76, 7.52, 4.24], [2.36, 7.16, 1.52], [2.57, 9.3, 6.31], [1.75, 5.7, 7.82]], "Zn": [[9.47, 9.09, 3.79], [0.26, 9.24, 0.89], [3.74, 3.6, 7.22], [6.79, 7.85, 3.31], [1.57, 4.05, 1.41], [10.22, 6.24, 2.94], [4.96, 8.87, 0.23], [2.63, 8.36, 9.29], [4.56, 0.03, 8.27], [2.54, 1.69, 5.63], [7.55, 6.71, 0.65], [4.48, 4.73, 1.43], [2.5, 4.59, 4.4], [2.62, 0.39, 0.63], [5.39, 1.4, 0.59], [10.3, 3.49, 3.9], [4.54, 10.43, 3.91], [10.16, 0.98, 6.12], [0.18, 6.24, 10.26], [8.14, 2.28, 2.28]]}}, "density": {"method": "The volume that VASP's r²SCAN+rVV10 gave after the learned potential's quench.", "known_error": "It was 4% from the measured density (root mean square) in 45 oxide glasses and dense films.", "g_per_cm3": 4.56}, "thermal_conductivity": {"method": "Calculated by the harmonic theory of Allen and Feldman, in r²SCAN+rVV10 without spin, by our plane-wave PAW DFT code. That relaxed the cell's atoms again at its volume, to 0.003 eV/Å, and found its force constants by perturbation theory, at 500 eV and Γ. They were interpolated to 4×4×4 wavevectors, with the long-ranged forces of the Born charges. A mode's diffusivity sums its couplings to the others by the heat flux, and we gave that sum's delta function a Gaussian's standard deviation of 1.2 meV, which is four spacings of the lower half of the modes. The modes have Bose–Einstein statistics, and the structure is frozen at every temperature. Anharmonicity, the long free paths of sound waves, any electrons' heat and a film's interfaces are left out.", "known_error": "It usually reads low, and it failed its check on films. For about 55 bulk oxide glasses at room temperature, it gave a median 0.8 of the measured value, and 0.65 to 1.1 for eight in ten. About a quarter of those were measured as diffusivities, which we multiplied by our own heat capacities. For 19 oxide and nitride films the median was 0.8 too, but that range was 0.5 to 1.6, and it predicted the changes between one laboratory's films no better than assuming none. In–Zn and In–Ga–Zn oxides read 0.45 to 0.75, and no oxide of Hf or Zr could be checked. Other temperatures are nearly unchecked, and the cold values can be much lower still, as Si₃N₄'s was at 100 K.", "at_300_k_w_per_m_k": 0.706, "along_x_y_and_z_at_300_k_w_per_m_k": [0.714, 0.719, 0.686], "by_temperature_w_per_m_k": {"100 K": 0.413, "150 K": 0.536, "200 K": 0.615, "250 K": 0.668, "300 K": 0.706, "400 K": 0.754, "500 K": 0.782, "600 K": 0.799}}, "dielectric_response": {"method": "Perturbation theory in r²SCAN+rVV10 by our DFT code, on a shifted 2×2×2 mesh, with the ions' part from the harmonic modes at Γ. One soft mode can dominate that part in a cell.", "known_error": "These weren't themselves checked against measurements. In 356 oxide cells both constants were a median 2% above those of a method in VASP, whose static constant erred by about 25% against measured oxides. That one was 1.6 to 1.8 times too high for five of nine films with much La or Zr, and only 0.4 to 0.6 of the four highest measured constants, those of Nb₂O₅, SrTa₂O₆, LaLuO₃ and a bismuth borate.", "electronic_dielectric_constant": 3.3, "static_dielectric_constant": 9.16, "mean_born_charges_e": {"Ge": 3.39, "O": -1.84, "Si": 3.3, "Zn": 2.18}}, "run_times": ["r²SCAN+rVV10 relaxation, perturbation theory with a field and Allen–Feldman sums in our DFT code (100 atoms): 554 s on 16 vCPUs (AMD EPYC)."]}